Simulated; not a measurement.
{"formula": "Ag2CuMgF6", "space_group": "P2_1/c", "property": "band gap and magnetic moments under pressure", "method": {"name": "r²SCAN, from cells of slightly less and more volume with the shape and atoms relaxed, at 0 K", "program": "dft", "known_error": "In our tests of r²SCAN on nine mostly stiff crystals without moments, the gap's dE/d ln V was on average 1.0 eV from the measured one and its dE/dP 7 meV per GPa, though a soft crystal's error per GPa can be many times that, and those tests say nothing of a magnet's slopes."}, "notes": ["The remaining notes are on the crystal's structure and ground state.", "r²SCAN can choose the wrong magnetic order, or give one to a crystal that really has none."], "caution": "Some of these results are doubtful; see the notes after them.", "structure": {"cell": {"a": 5.639, "b": 5.658, "c": 9.414, "beta": 126.23}, "sites": [["Ag", "4e", 0.2569, 0.0283, 0.7504], ["Cu", "2a", 0, 0, 0], ["Mg", "2d", 0.5, 0, 0.5], ["F", "4e", 0.1702, 0.011, 0.2428], ["F", "4e", 0.2635, 0.7103, 0.0386], ["F", "4e", 0.3282, 0.2238, 0.0366]], "relaxed_in": "r²SCAN", "starting_structure": "a calculated one from the Alexandria database"}, "values": {"gap_slope_with_pressure_meV_per_GPa": -7.1, "gap_slope_with_log_volume_eV": 0.67, "least_direct_gap_slope_with_log_volume_eV": 0.69, "log_moment_slope_with_log_volume": -0.01, "hydrostatic_bulk_modulus_GPa": 93.6}, "ground_state": {"method": "r²SCAN", "program": "dft", "energy_above_hull_meV_per_atom": 20, "band_gap_eV": 1.14, "magnetic_order": "antiferromagnetic", "kind_of_order_is_decided_in_this_method": false}, "notes_on_the_results": {"notes": ["With 2% less and more volume (steps of 0.02 in ln V), and the shape and atoms relaxed, in the same magnetic order, the pressure changes by +1.96 and −1.78 GPa, which is a bulk modulus of 93.6 GPa. Each 1% of volume changes a by 0.22%, b by 0.41% and c by 0.31%, and the angles too.", "The r²SCAN gap changes by −13 meV when squeezed and by +14 meV when stretched, so dE/d ln V is 0.67 eV and dE/dP is −7.1 meV per GPa.", "The least direct gap changes by −13 meV when squeezed and by +14 meV when stretched, so its dE/d ln V is 0.69 eV and its dE/dP is −7.4 meV per GPa.", "The integral of the spin density's size, which is 0.10 μB per atom, changes by +0.02% when squeezed and by −0.01% when stretched, so d ln m/d ln V is −0.01.", "Its elastic constants didn't settle whether the structure is mechanically stable, and these results are for it with its symmetry kept.", "A slope of under 1 eV in the volume is within the method's error, so even its sign is unsure.", "The remaining notes are on the crystal's structure and ground state.", "The magnetic order is undecided, since the lowest states are too close to rank with confidence.", "The gap depends on the order: in r²SCAN and on the same k-points, another state, with a net moment of 1.0 μB per formula unit, has a gap that is 0.14 eV narrower.", "Without a U, the gap in r²SCAN of a compound with moments on an open d shell can be several times too narrow."]}, "run_times": {"this_property": ["r²SCAN relaxation in a fixed cell, 9 runs (20 atoms, 150 k-points, spin-polarised): from 38 s (4 steps) to 61 s (5 steps) on 16 vCPUs (AMD EPYC), summing to 6.7 min.", "r²SCAN single point with band energies, 3 runs (20 atoms, 150 k-points, bands at 83 k-points, spin-polarised): 22 to 66 s each on 16 vCPUs, summing to 2.1 min.", "Together these used 2.3 vCPU-hours."]}}